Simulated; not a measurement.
{"formula": "Co4Ir5", "space_group": "Immm", "property": "orbital make-up of the electronic states", "method": {"name": "r²SCAN, with Löwdin's projections of the states", "program": "our DFT code", "known_error": "In our tests on 61 crystals, our DFT code and VASP agreed within 0.05 eV on a centre and 1 point on a share nine times in ten, but another choice of orbitals often changes a share by 10 to 60% of itself, and typically moves a centre by 0.1 eV, or by 0.3 for an early metal's d and 0.7 for a metal's p."}, "notes": ["Our DFT code projects the states on free atoms' orbitals, made orthogonal by Löwdin's method, and our own script averages over energy, so counts and shares are approximate.", "A shell's centre is the mean energy of the middle 80% of its filled states, over all its element's atoms, and its marks are the means around their 10% and 90% points. Its count includes its share of the bonds, so a formally empty shell has one too.", "Energies are from the Fermi level, and states are counted down to −12 eV. A shell may have gaps between its marks, so its centre is a mean and needn't be a level. Weight in a distant band can pull a mark far out, and the centre too.", "Densities of states are of both spins, and are converged to about 5%, except beside narrow peaks and in dips. Those at the Fermi level are averaged over about 0.1 eV, so beside a steep edge they take in its tail.", "The rest of the states lies in shells that aren't named, such as most elements' outer s, or in no orbital, as between the atoms. Most metals' empty p shells aren't projected on, so their neighbours' counts and shares take in part of that weight.", "These states are calculated without spin–orbit coupling, which would split Ir 5d.", "The remaining notes are on the crystal's structure and ground state.", "r²SCAN puts the magnetic metals Cr, Fe and Co too low in energy beside many of their compounds, so one that has been made can seem unstable, most of all where that element is among its competing phases.", "r²SCAN can give a metal moments that are too large, or that the real one lacks, and can choose the wrong order."], "structure": {"cell": {"a": 2.665, "b": 7.925, "c": 10.971}, "sites": [["Co", "8l", 0, 0.3357, 0.334], ["Ir", "2a", 0, 0, 0], ["Ir", "4g", 0, 0.3286, 0], ["Ir", "4i", 0, 0, 0.3275]], "relaxed_in": "r²SCAN", "starting_structure": "a calculated one from the Alexandria database"}, "values": {"filled_shells": {"Co 3d": {"electrons_per_atom": 7.7, "centre_eV": -2.64, "lower_mark_eV": -5.0, "upper_mark_eV": -0.6}, "Ir 5d": {"electrons_per_atom": 7.9, "centre_eV": -3.78, "lower_mark_eV": -6.5, "upper_mark_eV": -0.8}}, "states_at_the_fermi_level_per_eV_per_atom": 1.04, "mean_states_per_eV_per_atom_in_ranges_from_the_fermi_level": {"−1.5 to 0 eV": 1.25, "−0.3 to 0 eV": 1.17, "0 to 0.3 eV": 0.98, "0 to 1.5 eV": 1.08}, "shares_at_the_fermi_level_percent": {"Co 3d": 50, "Ir 5d": 44, "the rest": 7}, "states_at_the_fermi_level_per_eV_per_atom_of_its_element": {"Co 3d": 1.16, "Ir 5d": 0.81}}, "ground_state": {"method": "r²SCAN", "program": "our DFT code", "energy_above_hull_meV_per_atom": 71, "magnetic_order": "antiferromagnetic"}, "notes_on_the_results": {"notes": ["Within 1.5 eV of the Fermi level the density of states, per eV and atom and averaged over about 0.1 eV, is highest (1.45) at −1.20 eV. Within 1.5 eV of the Fermi level it is lowest (0.63) at the upper end of that range."]}, "run_times": {"this_property": ["Our DFT code, r²SCAN single point with density of states (18 atoms, 260 k-points, 1,350-point k-mesh for the density of states, spin-polarised): 2.8 min on 16 vCPUs (AMD EPYC)."]}}